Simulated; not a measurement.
{"formula": "NbCoB2", "space_group": "Pnma", "property": "surface energy and work function", "of": {"face": "(1 0 0)", "termination": "half a plane of Co, with Nb at 0.78 Å, B at 0.99 Å, B at 1.44 Å, B at 1.53 Å, B at 1.98 Å, Nb at 2.20 Å, 2 Co at 3.00 Å and Nb at 3.81 Å beneath it as cut"}, "method": {"name": "r²SCAN on a slab", "program": "dft", "known_error": "In our r²SCAN tests on four faces of Fe and Ni, work functions were 0.25 to 1.0 eV too low, and Fe's mean surface energy matched measurement; other magnets' are untested."}, "notes": ["The slab was started in the crystal's magnetic order, and no other was tried at the face.", "The surface stress is rough: in our test on one face of a metal, it went from 0.8 to 1.9 N/m with the mesh and the thickness.", "The moments are sizes, for each element's outermost atoms, however deep those lie. Each is within a sphere whose radius is about 0.4 of its atom's shortest bond, so a change in that bond at the face changes the value by that alone.", "The cut leaves half of one plane on each side, and a face that ends in a whole plane can have very different values.", "The slab is bare and stoichiometric. A learned potential (PET-OMat) chose its cut and starting positions, from which r²SCAN relaxed it. A reconstruction may have been missed, and no other thickness was tried.", "The remaining notes are on the crystal's structure and ground state.", "A real form can lie above another if it is made at high pressure or temperature. DFT can also misrank two forms, as r²SCAN puts rutile above anatase, and hcp Co above bcc.", "r²SCAN puts the magnetic metals Cr, Fe and Co too low in energy beside many of their compounds, so one that has been made can seem unstable, most of all where that element is among its competing phases.", "r²SCAN can give a metal moments that are too large, or that the real one lacks, and can choose the wrong order."], "structure": {"cell": {"a": 6.061, "b": 3.082, "c": 8.213}, "sites": [["Nb", "4c", 0.1328, 0.25, 0.1323], ["Co", "4c", 0.4956, 0.25, 0.8871], ["B", "4c", 0.168, 0.25, 0.8302], ["B", "4c", 0.2425, 0.25, 0.4226]], "relaxed_in": "r²SCAN", "starting_structure": "a measured one from the Crystallography Open Database", "slab": {"atoms": 32, "thickness_A": 12.1, "surface_cell": {"a": 3.08, "b": 8.21, "gamma": 90.0}}}, "values": {"surface_energy_J_per_m2": 3.29, "work_function_eV": 4.36, "tensile_surface_stress_averaged_over_directions_N_per_m": 3.0, "outer_atoms_move_out_from_slab_middle_A": {"Co": -0.02}, "moment_within_spheres_of_topmost_atoms_μB": {"Co": 1.48}, "their_moment_within_spheres_in_the_crystal_μB": {"Co": 1.12}}, "ground_state": {"method": "r²SCAN", "program": "dft", "energy_above_hull_meV_per_atom": 18, "magnetic_order": "antiferromagnetic"}, "notes_on_the_results": {"notes": ["The cut breaks 23.7 Nb–B (2.41 Å), 15.8 Co–B (2.07 to 2.16 Å), 15.8 Nb–Co (2.73 Å), 7.9 Co–Co (2.41 Å) and 7.9 Nb–Nb (3.11 Å) bonds per nm², for the two new faces together.", "Another cut of this face gives 3.2 J/m², as the mean of its two sides.", "Another cut of this face gives 3.25 J/m², as the mean of its two sides.", "The remaining notes are on the crystal's structure and ground state.", "The crystal lies 18 meV per atom above another structure of this formula, one from our own calculations in space group Pnma too but with its atoms arranged differently."]}, "run_times": {"this_property": ["The learned potential PET-OMat, first guess at the structure, which DFT may not use (16 atoms): 8 s on 4 vCPUs (AMD EPYC).", "The learned potential PET-OMat, screening and relaxations of candidate slabs, 4 runs (at most 96 atoms): from 51 s (1 face) to 2.2 min (13 faces) on 16 vCPUs, summing to 5.0 min.", "r²SCAN relaxation in a fixed cell, 5 runs (spin-polarised, cell with vacuum): from 50 s (32 atoms, 60 k-points, 5 steps) to 5.9 min (64 atoms, 36 k-points, 6 steps) on 16 vCPUs (AMD EPYC), summing to 14 min.", "r²SCAN single point, 9 runs (spin-polarised): from 56 s (16 atoms, 1,296 k-points) to 5.8 min (64 atoms, 72 k-points, cell with vacuum) on 16 vCPUs (AMD EPYC), summing to 20 min.", "Together these used 10 vCPU-hours.", "These runs were for 5 cuts of its faces together."]}}